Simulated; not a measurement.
{"formula": "NaLiS", "space_group": "P4/nmm", "property": "Seebeck coefficient against doping and temperature", "of": {"carriers": "electrons"}, "method": {"name": "Boltzmann equation at a constant relaxation time, on r²SCAN's bands with spin–orbit coupling", "program": "The DFT code and BoltzTraP2 26.3.1", "known_error": "In our only tests with gaps over 1 eV in r²SCAN, on three oxides and TiCoSb, whose gaps reach 2.2 eV, it fell short of all 14 measured coefficients, typically by a third."}, "notes": ["BoltzTraP2 interpolated the bands from 247 k-points that symmetry leaves distinct, and misses further points near the edges by about 1 meV.", "Each mass is that of one parabolic band with as many electrons and the same conductivity or Seebeck coefficient.", "The values without an axis are for grains of all orientations side by side.", "While one sign of carrier conducts, the coefficient depends on how the relaxation time changes with energy, and not on its length. The second set of values has scattering in proportion to the density of states, which in doped crystals missed measurements by more, nearly always falling short, and sometimes had the wrong sign.", "Doping only moves the Fermi level in the static crystal's bands, which is crude at 10²¹ per cm³. Phonon drag and polarons are left out, and whether the crystal can be so doped or so heated isn't calculated.", "The remaining notes are on the crystal's structure and ground state.", "The gap in r²SCAN is typically 20 to 30% too narrow, by our tests."], "caution": "Some of these results are doubtful; see the notes after them.", "structure": {"origin_choice": 2, "cell": {"a": 4.011, "c": 6.495}, "sites": [["Na", "2c", 0.25, 0.25, 0.3509], ["Li", "2a", 0.75, 0.25, 0], ["S", "2c", 0.25, 0.25, 0.783]], "relaxed_in": "r²SCAN", "starting_structure": "a calculated one from the Materials Project"}, "values": {"net_doping_per_cm3": [1e+18, 1e+19, 1e+20, 1e+21], "seebeck_coefficient_microvolt_per_K": {"300 K": [-355, -170, -49, null], "600 K": [-446, -252, -94, null], "900 K": [-502, -307, -135, null]}, "seebeck_coefficient_with_scattering_by_density_of_states_microvolt_per_K": {"300 K": [-304, -129, -26, null], "600 K": [-394, -203, -55, null], "900 K": [-445, -250, -81, null]}, "seebeck_coefficient_by_axis_microvolt_per_K": {"a": {"300 K": [-355, -170, -48, null], "600 K": [-445, -252, -93, null], "900 K": [-502, -306, -136, null]}, "c": {"300 K": [-356, -171, -49, null], "600 K": [-447, -254, -95, null], "900 K": [-503, -307, -135, null]}}, "conductivity_over_relaxation_time_1e18_per_ohm_m_s": {"300 K": [0.081, 0.8, 7.2, null], "600 K": [0.077, 0.76, 7.0, null], "900 K": [0.073, 0.72, 6.7, null]}, "conductivity_over_relaxation_time_by_axis_1e18_per_ohm_m_s": {"a": {"300 K": [0.077, 0.76, 6.8, null], "600 K": [0.073, 0.72, 6.6, null], "900 K": [0.069, 0.69, 6.3, null]}, "c": {"300 K": [0.088, 0.87, 7.9, null], "600 K": [0.084, 0.83, 7.7, null], "900 K": [0.08, 0.8, 7.4, null]}}, "fermi_level_above_the_conduction_band_bottom_eV": {"300 K": [-0.04, 0.04, 0.21, null], "600 K": [-0.14, -0.01, 0.2, null], "900 K": [-0.26, -0.07, 0.18, null]}, "conductivity_mass_in_electron_masses": {"300 K": [0.35, 0.35, 0.39, null], "600 K": [0.37, 0.37, 0.4, null], "900 K": [0.39, 0.39, 0.42, null]}, "seebeck_mass_in_electron_masses": {"300 K": [0.34, 0.34, 0.35, null], "600 K": [0.35, 0.35, 0.36, null], "900 K": [0.36, 0.36, 0.38, null]}, "highest_power_factor_over_relaxation_time_1e10_W_per_m_K2_s": {"300 K": 2.4, "600 K": 6.9, "900 K": 20}, "doping_at_that_power_factor_per_cm3": {"300 K": 2e+19, "600 K": 4e+20, "900 K": 5e+20}, "seebeck_coefficient_at_that_power_factor_microvolt_per_K": {"300 K": -131, "600 K": -53, "900 K": -86}, "with_a_coefficient_of_at_least_100_microvolt_per_K": {"highest_power_factor_over_relaxation_time_1e10_W_per_m_K2_s": {"600 K": 6.5, "900 K": 13}, "doping_at_that_power_factor_per_cm3": {"600 K": 5e+19, "900 K": 2e+20}, "seebeck_coefficient_at_that_power_factor_microvolt_per_K": {"600 K": -136, "900 K": -100}}, "gap_of_these_bands_eV": 3.85}, "ground_state": {"method": "r²SCAN", "program": "dft", "energy_above_hull_meV_per_atom": 0, "magnetic_order": "none"}, "notes_on_the_results": {"notes": ["The bands have a gap of 3.85 eV, against a gap of 3.88 eV without spin–orbit coupling.", "Within 0.3 eV of their bottom, the conduction bands have minima at Γ (one valley).", "A null Seebeck coefficient at one doping is where the Fermi level would lie over 0.5 eV beyond the gap, which wasn't calculated.", "The highest power factor is sought among the dopings of 10¹⁷ to 10²¹ per cm³ that give the coefficient the carriers' own sign, and leave the Fermi level within 0.5 eV of the gap. At 600 and 900 K it is still rising at one of those limits. At 600 and 900 K its coefficient is under 100 μV/K in size, so the carriers' own conduction of heat would leave a poor thermoelectric."]}, "run_times": {"this_property": ["r²SCAN+SOC single point with band energies, 3 runs (6 atoms, 96 k-points): from 6 s (bands at 50 k-points) to 7 s (bands at 109 k-points) on 16 vCPUs (AMD EPYC), summing to 20 s.", "BoltzTraP2, band interpolation and Boltzmann transport (6 atoms, 7 bands, 247 irreducible k-points): 6 s on 4 vCPUs (AMD EPYC).", "BoltzTraP2, band interpolation and search for valleys (6 atoms, 7 bands, 247 irreducible k-points): 3 s on 4 vCPUs (AMD EPYC).", "Together these used 5.9 vCPU-minutes."]}}